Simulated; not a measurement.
{"material": "amorphous Tm₀.₇Sc₀.₃O₀.₉₁N₀.₃₉ on GaN", "family": "amorphous insulators on GaN and silicon carbide", "design": {"channel": "GaN", "host": "Tm", "guest": "Sc", "share": 0.3, "nitrogen": 0.3}, "what": "one periodic stack of amorphous Tm₀.₇Sc₀.₃O₀.₉₁N₀.₃₉ and GaN(0001), with two interfaces", "formula": "Ga120Sc14Tm33H18N141O48", "method": "Quenched from the melt with the learned potential PET-MAD, and partly relaxed in r²SCAN (our DFT code) with the channel's inner planes held. The barriers use this stack's line-up, HSE06 edges for the channel, and dielectric-dependent PBE0 edges for the vibrating glass. The channel is two mirrored halves, whose backs are capped with hydrogen and face each other across a gap.", "check_against_measurements": {"summary": "Barriers for holes were compared with 18 photoemission values from three groups, mostly of simple oxides on GaN. A change of insulator within one group's values was 0.63 eV off, against 1.03 eV for predicting no change, but among the metal oxides alone it was hardly better than predicting no change. Barriers for electrons failed the same check (1.6 eV off, no better than no change), and oxynitrides, the interface's own dipole and the other properties are unchecked.", "properties": {"barrier for holes": {"bar": "missed, with an error in a change of 0.63 eV, where 0.5 was allowed and predicting no change gives 1.03", "least_change_taken_as_resolved": "0.65 eV"}}, "failed": {"barrier for electrons": "an error in a change of 1.63 eV, against a bar of 0.50 and 1.60 for predicting no change"}}, "known_limit": "Against 12 measured cases on GaN and SiC, ten of this method's conduction edges were within about 0.8 eV, as often high as low. MgO's was about 3 eV too low, and that of an oxide of Al and Ti 1.5 eV too high. So a change in the barrier for electrons between insulators was no better than predicting none. Where our DFT code holds a lanthanide's 4f shell in the core, it uses pslibrary's PAW files with an added f projector. That projector was set by agreement with VASP, so a repeat in VASP isn't wholly independent.", "caveats": ["The learned potential treated Tm as Lu. DFT has Tm with its 4f shell in the core, so the edges leave out any 4f levels.", "By our own rule, a cell is partly crystallised if its cations' strongest Bragg peak is over half a perfect crystal's. Glassy ones have 0.15 to 0.4 of it, and some lie between.", "The hybrid's gaps of these glasses can miss those of real films by about 2 eV either way. Silica's is 9.9 eV against a measured 8.9 (Afanas'ev and Stesmans, 2000), and MgO's barriers on GaN are 2.3 eV for holes and 0.1 for electrons, against a measured 1.2 and 2.8 (Supardan and colleagues, 2019)."], "quench_ps": 13.8, "partly_crystallised": false, "strongest_bragg_peak_of_the_cations": 0.246, "barriers_ev": {"electrons": 1.291, "holes": -0.631}, "r2scan_gap_at_one_k_point_ev": 1.101, "largest_force_left_ev_angstrom": 0.086, "structure_from_learned_potential": {"lattice_angstrom": [[9.567, 5.524, 0.0], [-9.567, 5.524, 0.0], [0.0, 0.0, 47.454]], "sites_fractional": [["Ga", 0.0018, 0.5066, 0.5921], ["Ga", 0.1689, 0.8447, 0.5913], ["Ga", 0.0026, 0.0035, 0.5934], ["Ga", 0.1652, 0.3382, 0.5918], ["Ga", 0.3364, 0.6706, 0.5893], ["Ga", 0.3345, 0.1716, 0.5828], ["Ga", 0.5008, 0.5074, 0.5919], ["Ga", 0.6681, 0.8367, 0.5909], ["Ga", 0.5043, 0.0042, 0.5917], ["Ga", 0.6721, 0.3383, 0.5916], ["Ga", 0.8333, 0.6675, 0.5916], ["Ga", 0.8379, 0.1736, 0.5925], ["N", 0.1706, 0.6768, 0.578], ["N", 0.3382, 0.0058, 0.5772], ["N", 0.1656, 0.169, 0.5777], ["N", 0.3332, 0.5011, 0.5775], ["N", 0.5033, 0.8389, 0.5773], ["N", 0.5034, 0.3398, 0.5786], ["N", 0.6664, 0.6697, 0.5775], ["N", 0.8371, 0.005, 0.5791], ["N", 0.6702, 0.1712, 0.5781], ["N", 0.8335, 0.5032, 0.5772], ["N", 1.0, 0.8376, 0.5784], ["N", 0.0013, 0.3384, 0.5777], ["Ga", 0.1665, 0.6674, 0.5367], ["Ga", 0.334, 0.9982, 0.5355], ["Ga", 0.1637, 0.1666, 0.5357], ["Ga", 0.3331, 0.4997, 0.5364], ["Ga", 0.5008, 0.8341, 0.5363], ["Ga", 0.5032, 0.3367, 0.5358], ["Ga", 0.667, 0.6673, 0.5365], ["Ga", 0.8339, 0.0009, 0.5372], ["Ga", 0.6677, 0.1673, 0.5369], ["Ga", 0.834, 0.5007, 0.5365], ["Ga", 0.9996, 0.8337, 0.5369], ["Ga", 0.9997, 0.334, 0.5368], ["N", 0.0, 0.5, 0.523], ["N", 0.1667, 0.8333, 0.523], ["N", 0.0, 0.0, 0.523], ["N", 0.1667, 0.3333, 0.523], ["N", 0.3333, 0.6667, 0.523], ["N", 0.3333, 0.1667, 0.523], ["N", 0.5, 0.5, 0.523], ["N", 0.6667, 0.8333, 0.523], ["N", 0.5, 0.0, 0.523], ["N", 0.6667, 0.3333, 0.523], ["N", 0.8333, 0.6667, 0.523], ["N", 0.8333, 0.1667, 0.523], ["Ga", 0.0, 0.5, 0.4818], ["Ga", 0.1667, 0.8333, 0.4818], ["Ga", 0.0, 0.0, 0.4818], ["Ga", 0.1667, 0.3333, 0.4818], ["Ga", 0.3333, 0.6667, 0.4818], ["Ga", 0.3333, 0.1667, 0.4818], ["Ga", 0.5, 0.5, 0.4818], ["Ga", 0.6667, 0.8333, 0.4818], ["Ga", 0.5, 0.0, 0.4818], ["Ga", 0.6667, 0.3333, 0.4818], ["Ga", 0.8333, 0.6667, 0.4818], ["Ga", 0.8333, 0.1667, 0.4818], ["N", 0.1667, 0.6667, 0.4683], ["N", 0.3333, 1.0, 0.4683], ["N", 0.1667, 0.1667, 0.4683], ["N", 0.3333, 0.5, 0.4683], ["N", 0.5, 0.8333, 0.4683], ["N", 0.5, 0.3333, 0.4683], ["N", 0.6667, 0.6667, 0.4683], ["N", 0.8333, 1.0, 0.4683], ["N", 0.6667, 0.1667, 0.4683], ["N", 0.8333, 0.5, 0.4683], ["N", 0.0, 0.8333, 0.4683], ["N", 1.0, 0.3333, 0.4683], ["Ga", 0.1667, 0.6667, 0.4271], ["Ga", 0.3333, 1.0, 0.4271], ["Ga", 0.1667, 0.1667, 0.4271], ["Ga", 0.3333, 0.5, 0.4271], ["Ga", 0.5, 0.8333, 0.4271], ["Ga", 0.5, 0.3333, 0.4271], ["Ga", 0.6667, 0.6667, 0.4271], ["Ga", 0.8333, 1.0, 0.4271], ["Ga", 0.6667, 0.1667, 0.4271], ["Ga", 0.8333, 0.5, 0.4271], ["Ga", 0.0, 0.8333, 0.4271], ["Ga", 1.0, 0.3333, 0.4271], ["N", 0.0, 0.5, 0.4136], ["N", 0.1667, 0.8333, 0.4136], ["N", 0.0, 0.0, 0.4136], ["N", 0.1667, 0.3333, 0.4136], ["N", 0.3333, 0.6667, 0.4136], ["N", 0.3333, 0.1667, 0.4136], ["N", 0.5, 0.5, 0.4136], ["N", 0.6667, 0.8333, 0.4136], ["N", 0.5, 0.0, 0.4136], ["N", 0.6667, 0.3333, 0.4136], ["N", 0.8333, 0.6667, 0.4136], ["N", 0.8333, 0.1667, 0.4136], ["Ga", 0.0, 0.5, 0.3723], ["Ga", 0.1667, 0.8333, 0.3723], ["Ga", 0.0, 0.0, 0.3723], ["Ga", 0.1667, 0.3333, 0.3723], ["Ga", 0.3333, 0.6667, 0.3723], ["Ga", 0.3333, 0.1667, 0.3723], ["Ga", 0.5, 0.5, 0.3723], ["Ga", 0.6667, 0.8333, 0.3723], ["Ga", 0.5, 0.0, 0.3723], ["Ga", 0.6667, 0.3333, 0.3723], ["Ga", 0.8333, 0.6667, 0.3723], ["Ga", 0.8333, 0.1667, 0.3723], ["N", 0.1667, 0.6667, 0.3589], ["N", 0.3333, 1.0, 0.3589], ["N", 0.1667, 0.1667, 0.3589], ["N", 0.3333, 0.5, 0.3589], ["N", 0.5, 0.8333, 0.3589], ["N", 0.5, 0.3333, 0.3589], ["N", 0.6667, 0.6667, 0.3589], ["N", 0.8333, 1.0, 0.3589], ["N", 0.6667, 0.1667, 0.3589], ["N", 0.8333, 0.5, 0.3589], ["N", 0.0, 0.8333, 0.3589], ["N", 1.0, 0.3333, 0.3589], ["H", 0.3333, 1.0, 0.3374], ["H", 0.1667, 0.1667, 0.3374], ["H", 0.3333, 0.5, 0.3374], ["H", 0.5, 0.8333, 0.3374], ["H", 0.6667, 0.6667, 0.3374], ["H", 0.6667, 0.1667, 0.3374], ["H", 0.8333, 0.5, 0.3374], ["H", 0.0, 0.8333, 0.3374], ["H", 1.0, 0.3333, 0.3374], ["Ga", 0.986, 0.4749, 0.9995], ["Ga", 0.1595, 0.8293, 0.0054], ["Ga", 0.994, 0.0045, 0.9977], ["Ga", 0.168, 0.3314, 0.0009], ["Ga", 0.3338, 0.6684, 0.9984], ["Ga", 0.3356, 0.172, 0.9988], ["Ga", 0.5074, 0.5008, 0.0055], ["Ga", 0.6633, 0.8363, 0.0004], ["Ga", 0.4994, 0.0031, 0.0002], ["Ga", 0.6705, 0.3507, 0.9992], ["Ga", 0.8142, 0.6428, 0.9985], ["Ga", 0.8322, 0.1881, 0.0007], ["N", 0.1591, 0.658, 0.0107], ["N", 0.3275, 0.9984, 0.0129], ["N", 0.1643, 0.1621, 0.0132], ["N", 0.3372, 0.5026, 0.0124], ["N", 0.4951, 0.8337, 0.0137], ["N", 0.4988, 0.3322, 0.0158], ["N", 0.6686, 0.6725, 0.0147], ["N", 0.8295, 0.0092, 0.0118], ["N", 0.6599, 0.1745, 0.0134], ["N", 0.8414, 0.5006, 0.0162], ["N", 0.9874, 0.8273, 0.0091], ["N", 0.008, 0.3319, 0.017], ["Ga", 0.1651, 0.6632, 0.0545], ["Ga", 0.3345, 0.0017, 0.0549], ["Ga", 0.1665, 0.1661, 0.0543], ["Ga", 0.3329, 0.5001, 0.0549], ["Ga", 0.4995, 0.8334, 0.0547], ["Ga", 0.5003, 0.3321, 0.056], ["Ga", 0.668, 0.6684, 0.0557], ["Ga", 0.8333, 0.0022, 0.0539], ["Ga", 0.6661, 0.1682, 0.0546], ["Ga", 0.8343, 0.4996, 0.0558], ["Ga", 0.9963, 0.8326, 0.0543], ["Ga", 0.0008, 0.3332, 0.0564], ["N", 0.0, 0.5, 0.0682], ["N", 0.1667, 0.8333, 0.0682], ["N", 0.0, 0.0, 0.0682], ["N", 0.1667, 0.3333, 0.0682], ["N", 0.3333, 0.6667, 0.0682], ["N", 0.3333, 0.1667, 0.0682], ["N", 0.5, 0.5, 0.0682], ["N", 0.6667, 0.8333, 0.0682], ["N", 0.5, 0.0, 0.0682], ["N", 0.6667, 0.3333, 0.0682], ["N", 0.8333, 0.6667, 0.0682], ["N", 0.8333, 0.1667, 0.0682], ["Ga", 0.0, 0.5, 0.1095], ["Ga", 0.1667, 0.8333, 0.1095], ["Ga", 0.0, 0.0, 0.1095], ["Ga", 0.1667, 0.3333, 0.1095], ["Ga", 0.3333, 0.6667, 0.1095], ["Ga", 0.3333, 0.1667, 0.1095], ["Ga", 0.5, 0.5, 0.1095], ["Ga", 0.6667, 0.8333, 0.1095], ["Ga", 0.5, 0.0, 0.1095], ["Ga", 0.6667, 0.3333, 0.1095], ["Ga", 0.8333, 0.6667, 0.1095], ["Ga", 0.8333, 0.1667, 0.1095], ["N", 0.1667, 0.6667, 0.123], ["N", 0.3333, 1.0, 0.123], ["N", 0.1667, 0.1667, 0.123], ["N", 0.3333, 0.5, 0.123], ["N", 0.5, 0.8333, 0.123], ["N", 0.5, 0.3333, 0.123], ["N", 0.6667, 0.6667, 0.123], ["N", 0.8333, 1.0, 0.123], ["N", 0.6667, 0.1667, 0.123], ["N", 0.8333, 0.5, 0.123], ["N", 0.0, 0.8333, 0.123], ["N", 1.0, 0.3333, 0.123], ["Ga", 0.1667, 0.6667, 0.1642], ["Ga", 0.3333, 1.0, 0.1642], ["Ga", 0.1667, 0.1667, 0.1642], ["Ga", 0.3333, 0.5, 0.1642], ["Ga", 0.5, 0.8333, 0.1642], ["Ga", 0.5, 0.3333, 0.1642], ["Ga", 0.6667, 0.6667, 0.1642], ["Ga", 0.8333, 1.0, 0.1642], ["Ga", 0.6667, 0.1667, 0.1642], ["Ga", 0.8333, 0.5, 0.1642], ["Ga", 0.0, 0.8333, 0.1642], ["Ga", 1.0, 0.3333, 0.1642], ["N", 0.0, 0.5, 0.1777], ["N", 0.1667, 0.8333, 0.1777], ["N", 0.0, 0.0, 0.1777], ["N", 0.1667, 0.3333, 0.1777], ["N", 0.3333, 0.6667, 0.1777], ["N", 0.3333, 0.1667, 0.1777], ["N", 0.5, 0.5, 0.1777], ["N", 0.6667, 0.8333, 0.1777], ["N", 0.5, 0.0, 0.1777], ["N", 0.6667, 0.3333, 0.1777], ["N", 0.8333, 0.6667, 0.1777], ["N", 0.8333, 0.1667, 0.1777], ["Ga", 0.0, 0.5, 0.2189], ["Ga", 0.1667, 0.8333, 0.2189], ["Ga", 0.0, 0.0, 0.2189], ["Ga", 0.1667, 0.3333, 0.2189], ["Ga", 0.3333, 0.6667, 0.2189], ["Ga", 0.3333, 0.1667, 0.2189], ["Ga", 0.5, 0.5, 0.2189], ["Ga", 0.6667, 0.8333, 0.2189], ["Ga", 0.5, 0.0, 0.2189], ["Ga", 0.6667, 0.3333, 0.2189], ["Ga", 0.8333, 0.6667, 0.2189], ["Ga", 0.8333, 0.1667, 0.2189], ["N", 0.1667, 0.6667, 0.2324], ["N", 0.3333, 1.0, 0.2324], ["N", 0.1667, 0.1667, 0.2324], ["N", 0.3333, 0.5, 0.2324], ["N", 0.5, 0.8333, 0.2324], ["N", 0.5, 0.3333, 0.2324], ["N", 0.6667, 0.6667, 0.2324], ["N", 0.8333, 1.0, 0.2324], ["N", 0.6667, 0.1667, 0.2324], ["N", 0.8333, 0.5, 0.2324], ["N", 0.0, 0.8333, 0.2324], ["N", 1.0, 0.3333, 0.2324], ["H", 0.3333, 1.0, 0.2539], ["H", 0.1667, 0.1667, 0.2539], ["H", 0.3333, 0.5, 0.2539], ["H", 0.5, 0.8333, 0.2539], ["H", 0.6667, 0.6667, 0.2539], ["H", 0.6667, 0.1667, 0.2539], ["H", 0.8333, 0.5, 0.2539], ["H", 0.0, 0.8333, 0.2539], ["H", 1.0, 0.3333, 0.2539], ["Sc", 0.4922, 0.6824, 0.6534], ["Tm", 0.1596, 0.5153, 0.7073], ["Tm", 0.2616, 0.5394, 0.821], ["O", 0.0952, 0.8927, 0.8006], ["Sc", 0.8667, 0.6996, 0.8748], ["O", 0.3375, 0.6744, 0.7332], ["Tm", 0.8498, 0.9557, 0.7227], ["Tm", 0.978, 0.2354, 0.825], ["Sc", 0.9548, 0.6389, 0.7051], ["Tm", 0.7263, 0.4923, 0.7553], ["O", 0.9875, 0.0314, 0.9583], ["O", 0.8944, 0.703, 0.7401], ["O", 0.0121, 0.0067, 0.6329], ["O", 0.8995, 0.1594, 0.7421], ["O", 0.4645, 0.6065, 0.8015], ["N", 0.5881, 0.392, 0.7957], ["Tm", 0.1816, 0.6961, 0.6451], ["O", 0.8856, 0.5478, 0.7904], ["O", 0.9867, 0.8211, 0.6839], ["O", 0.5031, 0.9982, 0.9618], ["O", 0.6303, 0.3018, 0.9199], ["O", 0.6615, 0.8349, 0.6305], ["O", 0.6691, 0.3391, 0.6311], ["N", 0.7877, 0.454, 0.859], ["Tm", 0.7411, 0.0499, 0.7756], ["O", 0.5013, 0.8284, 0.682], ["Tm", 0.4037, 0.801, 0.7721], ["O", 0.1595, 0.3128, 0.6298], ["Tm", 0.2723, 0.3187, 0.8759], ["O", 0.3525, 0.0453, 0.6895], ["O", 0.3303, 0.6713, 0.9589], ["O", 0.8102, 0.6651, 0.6295], ["O", 0.3814, 0.4877, 0.9159], ["Tm", 0.5165, 0.1679, 0.6573], ["Tm", 0.1567, 0.9885, 0.6656], ["O", 0.0913, 0.1401, 0.8504], ["Sc", 0.4958, 0.8368, 0.9388], ["O", 0.933, 0.893, 0.8937], ["Tm", 0.6736, 0.004, 0.6577], ["N", 0.3655, 0.2162, 0.9607], ["Tm", 0.4399, 0.0962, 0.9302], ["Sc", 0.9515, 0.0817, 0.884], ["N", 0.986, 0.4914, 0.7338], ["Sc", 0.8638, 0.3686, 0.6532], ["N", 0.0036, 0.524, 0.6306], ["N", 0.8079, 0.0661, 0.9163], ["O", 0.9941, 0.3376, 0.6826], ["Sc", 0.0024, 0.177, 0.6591], ["O", 0.1513, 0.3355, 0.9623], ["O", 0.0064, 0.4585, 0.8274], ["Sc", 0.5348, 0.6139, 0.8896], ["Sc", 0.6098, 0.3916, 0.8809], ["Sc", 0.9786, 0.9505, 0.8233], ["N", 0.6907, 0.5799, 0.9046], ["Tm", 0.1925, 0.7976, 0.9051], ["O", 0.1727, 0.7032, 0.6904], ["Tm", 0.32, 0.3696, 0.659], ["O", 0.6713, 0.1679, 0.6805], ["O", 0.5121, 0.0168, 0.6302], ["N", 0.5999, 0.807, 0.9025], ["N", 0.1691, 0.3648, 0.7897], ["N", 0.2085, 0.6743, 0.7965], ["Sc", 0.0661, 0.1676, 0.7658], ["O", 0.4794, 0.3291, 0.675], ["Tm", 0.8113, 0.2944, 0.7151], ["Tm", 0.8358, 0.8332, 0.6559], ["O", 0.8306, 0.2628, 0.7953], ["Tm", 0.2076, 0.4965, 0.9329], ["O", 0.373, 0.2374, 0.9038], ["Tm", 0.8285, 0.4458, 0.9383], ["O", 0.071, 0.713, 0.8659], ["O", 0.3218, 0.207, 0.7589], ["N", 0.4222, 0.9208, 0.9049], ["Tm", 0.0446, 0.6962, 0.8192], ["O", 0.1011, 0.231, 0.9105], ["N", 0.8772, 0.3222, 0.9678], ["O", 0.1791, 0.4472, 0.8636], ["O", 0.3188, 0.9224, 0.7494], ["O", 0.2031, 0.9598, 0.9295], ["N", 0.6987, 0.4973, 0.9693], ["Tm", 0.0961, 0.8672, 0.7568], ["Tm", 0.4832, 0.156, 0.7752], ["Tm", 0.0302, 0.4685, 0.7771], ["N", 0.8352, 0.7477, 0.8359], ["Tm", 0.3984, 0.4113, 0.7766], ["O", 0.1767, 0.1823, 0.6794], ["Tm", 0.5113, 0.409, 0.9381], ["O", 0.1915, 0.8802, 0.6304], ["N", 0.0503, 0.5583, 0.9177], ["Tm", 0.4327, 0.255, 0.7179], ["Tm", 0.6735, 0.5089, 0.6584], ["O", 0.4929, 0.5102, 0.6313], ["N", 0.9252, 0.0579, 0.7967], ["O", 0.6459, 0.8138, 0.9623], ["O", 0.0469, 0.0104, 0.7416], ["Sc", 0.1905, 0.1298, 0.9357], ["Tm", 0.5263, 0.6763, 0.718], ["O", 0.3424, 0.6718, 0.6283], ["Tm", 0.3687, 0.8709, 0.7081], ["N", 0.8073, 0.4662, 0.6862], ["Sc", 0.9494, 0.193, 0.944], ["O", 0.8238, 0.1147, 0.8573], ["Tm", 0.002, 0.489, 0.8723], ["N", 0.6141, 0.2655, 0.7396], ["N", 0.8462, 0.0085, 0.6799], ["O", 0.3469, 0.5342, 0.6843], ["N", 0.4835, 0.4652, 0.8575], ["N", 0.6413, 0.8655, 0.745], ["O", 0.5207, 0.4874, 0.7386], ["Sc", 0.7751, 0.3874, 0.8169], ["O", 0.8437, 0.1801, 0.632], ["Tm", 0.7849, 0.857, 0.9277], ["Tm", 0.6408, 0.9982, 0.8856], ["Tm", 0.6226, 0.577, 0.823], ["O", 0.649, 0.6747, 0.6802], ["O", 0.5375, 0.0068, 0.7904]]}, "structure_after_r2scan": {"lattice_angstrom": [[9.567, 5.524, 0.0], [-9.567, 5.524, 0.0], [0.0, 0.0, 47.454]], "sites_fractional": [["Ga", 0.0014, 0.5036, 0.5923], ["Ga", 0.1686, 0.842, 0.5917], ["Ga", 0.0026, 0.0008, 0.5934], ["Ga", 0.1653, 0.3356, 0.5917], ["Ga", 0.3363, 0.6683, 0.5892], ["Ga", 0.3344, 0.1694, 0.5827], ["Ga", 0.5005, 0.5049, 0.5919], ["Ga", 0.6678, 0.8341, 0.5907], ["Ga", 0.5048, 0.0016, 0.5913], ["Ga", 0.6725, 0.3355, 0.5917], ["Ga", 0.8324, 0.6643, 0.5913], ["Ga", 0.8381, 0.1711, 0.5925], ["N", 0.1706, 0.675, 0.5779], ["N", 0.3379, 0.0035, 0.5771], ["N", 0.1655, 0.1663, 0.5773], ["N", 0.3331, 0.499, 0.5773], ["N", 0.5034, 0.8363, 0.577], ["N", 0.5037, 0.3377, 0.5784], ["N", 0.666, 0.6674, 0.5773], ["N", 0.8372, 0.0026, 0.5788], ["N", 0.6707, 0.1691, 0.5778], ["N", 0.8334, 0.5005, 0.577], ["N", 0.0, 0.835, 0.5783], ["N", 0.0015, 0.336, 0.5775], ["Ga", 0.1664, 0.6673, 0.537], ["Ga", 0.3339, 0.9979, 0.5357], ["Ga", 0.1636, 0.1664, 0.5359], ["Ga", 0.3331, 0.4995, 0.5366], ["Ga", 0.5009, 0.8338, 0.5363], ["Ga", 0.5033, 0.3367, 0.5361], ["Ga", 0.6669, 0.6671, 0.5367], ["Ga", 0.8339, 0.0008, 0.5374], ["Ga", 0.668, 0.1673, 0.537], ["Ga", 0.834, 0.5004, 0.5367], ["Ga", 0.9996, 0.8334, 0.5372], ["Ga", 0.9996, 0.3338, 0.537], ["N", 0.0, 0.5, 0.523], ["N", 0.1667, 0.8333, 0.523], ["N", 0.0, 0.0, 0.523], ["N", 0.1667, 0.3333, 0.523], ["N", 0.3333, 0.6667, 0.523], ["N", 0.3333, 0.1667, 0.523], ["N", 0.5, 0.5, 0.523], ["N", 0.6667, 0.8333, 0.523], ["N", 0.5, 0.0, 0.523], ["N", 0.6667, 0.3333, 0.523], ["N", 0.8333, 0.6667, 0.523], ["N", 0.8333, 0.1667, 0.523], ["Ga", 0.0, 0.5, 0.4818], ["Ga", 0.1667, 0.8333, 0.4818], ["Ga", 0.0, 0.0, 0.4818], ["Ga", 0.1667, 0.3333, 0.4818], ["Ga", 0.3333, 0.6667, 0.4818], ["Ga", 0.3333, 0.1667, 0.4818], ["Ga", 0.5, 0.5, 0.4818], ["Ga", 0.6667, 0.8333, 0.4818], ["Ga", 0.5, 0.0, 0.4818], ["Ga", 0.6667, 0.3333, 0.4818], ["Ga", 0.8333, 0.6667, 0.4818], ["Ga", 0.8333, 0.1667, 0.4818], ["N", 0.1667, 0.6667, 0.4683], ["N", 0.3333, 1.0, 0.4683], ["N", 0.1667, 0.1667, 0.4683], ["N", 0.3333, 0.5, 0.4683], ["N", 0.5, 0.8333, 0.4683], ["N", 0.5, 0.3333, 0.4683], ["N", 0.6667, 0.6667, 0.4683], ["N", 0.8333, 1.0, 0.4683], ["N", 0.6667, 0.1667, 0.4683], ["N", 0.8333, 0.5, 0.4683], ["N", 0.0, 0.8333, 0.4683], ["N", 1.0, 0.3333, 0.4683], ["Ga", 0.1667, 0.6667, 0.4271], ["Ga", 0.3333, 1.0, 0.4271], ["Ga", 0.1667, 0.1667, 0.4271], ["Ga", 0.3333, 0.5, 0.4271], ["Ga", 0.5, 0.8333, 0.4271], ["Ga", 0.5, 0.3333, 0.4271], ["Ga", 0.6667, 0.6667, 0.4271], ["Ga", 0.8333, 1.0, 0.4271], ["Ga", 0.6667, 0.1667, 0.4271], ["Ga", 0.8333, 0.5, 0.4271], ["Ga", 0.0, 0.8333, 0.4271], ["Ga", 1.0, 0.3333, 0.4271], ["N", 0.0, 0.5, 0.4136], ["N", 0.1667, 0.8333, 0.4136], ["N", 0.0, 0.0, 0.4136], ["N", 0.1667, 0.3333, 0.4136], ["N", 0.3333, 0.6667, 0.4136], ["N", 0.3333, 0.1667, 0.4136], ["N", 0.5, 0.5, 0.4136], ["N", 0.6667, 0.8333, 0.4136], ["N", 0.5, 0.0, 0.4136], ["N", 0.6667, 0.3333, 0.4136], ["N", 0.8333, 0.6667, 0.4136], ["N", 0.8333, 0.1667, 0.4136], ["Ga", 0.0, 0.5, 0.3723], ["Ga", 0.1667, 0.8333, 0.3723], ["Ga", 0.0, 0.0, 0.3723], ["Ga", 0.1667, 0.3333, 0.3723], ["Ga", 0.3333, 0.6667, 0.3723], ["Ga", 0.3333, 0.1667, 0.3723], ["Ga", 0.5, 0.5, 0.3723], ["Ga", 0.6667, 0.8333, 0.3723], ["Ga", 0.5, 0.0, 0.3723], ["Ga", 0.6667, 0.3333, 0.3723], ["Ga", 0.8333, 0.6667, 0.3723], ["Ga", 0.8333, 0.1667, 0.3723], ["N", 0.1667, 0.6667, 0.3589], ["N", 0.3333, 1.0, 0.3589], ["N", 0.1667, 0.1667, 0.3589], ["N", 0.3333, 0.5, 0.3589], ["N", 0.5, 0.8333, 0.3589], ["N", 0.5, 0.3333, 0.3589], ["N", 0.6667, 0.6667, 0.3589], ["N", 0.8333, 1.0, 0.3589], ["N", 0.6667, 0.1667, 0.3589], ["N", 0.8333, 0.5, 0.3589], ["N", 0.0, 0.8333, 0.3589], ["N", 1.0, 0.3333, 0.3589], ["H", 0.3333, 1.0, 0.3374], ["H", 0.1667, 0.1667, 0.3374], ["H", 0.3333, 0.5, 0.3374], ["H", 0.5, 0.8333, 0.3374], ["H", 0.6667, 0.6667, 0.3374], ["H", 0.6667, 0.1667, 0.3374], ["H", 0.8333, 0.5, 0.3374], ["H", 0.0, 0.8333, 0.3374], ["H", 1.0, 0.3333, 0.3374], ["Ga", 0.9856, 0.4722, 0.9986], ["Ga", 0.1606, 0.8279, 0.0043], ["Ga", 0.9936, 0.0033, 0.9978], ["Ga", 0.1687, 0.3304, 0.0003], ["Ga", 0.3334, 0.6636, 0.9974], ["Ga", 0.3345, 0.1697, 0.999], ["Ga", 0.5153, 0.4986, 0.0023], ["Ga", 0.6626, 0.8336, 0.0004], ["Ga", 0.4989, 0.9996, 0.0003], ["Ga", 0.6691, 0.3462, 0.9996], ["Ga", 0.8134, 0.6425, 0.9991], ["Ga", 0.8311, 0.1864, 0.0007], ["N", 0.1596, 0.6564, 0.0104], ["N", 0.3278, 0.9959, 0.0131], ["N", 0.1633, 0.1609, 0.0134], ["N", 0.3411, 0.5001, 0.0115], ["N", 0.4937, 0.8298, 0.0136], ["N", 0.4983, 0.329, 0.016], ["N", 0.6691, 0.6719, 0.0152], ["N", 0.8286, 0.0078, 0.0119], ["N", 0.6589, 0.171, 0.0138], ["N", 0.8413, 0.4988, 0.0158], ["N", 0.9886, 0.8265, 0.0095], ["N", 0.0082, 0.3306, 0.0167], ["Ga", 0.1652, 0.6629, 0.0539], ["Ga", 0.3342, 0.0014, 0.0547], ["Ga", 0.1664, 0.1663, 0.0541], ["Ga", 0.3344, 0.4999, 0.0539], ["Ga", 0.499, 0.8326, 0.0544], ["Ga", 0.5, 0.3325, 0.0558], ["Ga", 0.6669, 0.6676, 0.0555], ["Ga", 0.8329, 0.0021, 0.0537], ["Ga", 0.6657, 0.1679, 0.0546], ["Ga", 0.8345, 0.4995, 0.0555], ["Ga", 0.9965, 0.8325, 0.0539], ["Ga", 0.0011, 0.3332, 0.056], ["N", 0.0, 0.5, 0.0682], ["N", 0.1667, 0.8333, 0.0682], ["N", 0.0, 0.0, 0.0682], ["N", 0.1667, 0.3333, 0.0682], ["N", 0.3333, 0.6667, 0.0682], ["N", 0.3333, 0.1667, 0.0682], ["N", 0.5, 0.5, 0.0682], ["N", 0.6667, 0.8333, 0.0682], ["N", 0.5, 0.0, 0.0682], ["N", 0.6667, 0.3333, 0.0682], ["N", 0.8333, 0.6667, 0.0682], ["N", 0.8333, 0.1667, 0.0682], ["Ga", 0.0, 0.5, 0.1095], ["Ga", 0.1667, 0.8333, 0.1095], ["Ga", 0.0, 0.0, 0.1095], ["Ga", 0.1667, 0.3333, 0.1095], ["Ga", 0.3333, 0.6667, 0.1095], ["Ga", 0.3333, 0.1667, 0.1095], ["Ga", 0.5, 0.5, 0.1095], ["Ga", 0.6667, 0.8333, 0.1095], ["Ga", 0.5, 0.0, 0.1095], ["Ga", 0.6667, 0.3333, 0.1095], ["Ga", 0.8333, 0.6667, 0.1095], ["Ga", 0.8333, 0.1667, 0.1095], ["N", 0.1667, 0.6667, 0.123], ["N", 0.3333, 1.0, 0.123], ["N", 0.1667, 0.1667, 0.123], ["N", 0.3333, 0.5, 0.123], ["N", 0.5, 0.8333, 0.123], ["N", 0.5, 0.3333, 0.123], ["N", 0.6667, 0.6667, 0.123], ["N", 0.8333, 1.0, 0.123], ["N", 0.6667, 0.1667, 0.123], ["N", 0.8333, 0.5, 0.123], ["N", 0.0, 0.8333, 0.123], ["N", 1.0, 0.3333, 0.123], ["Ga", 0.1667, 0.6667, 0.1642], ["Ga", 0.3333, 1.0, 0.1642], ["Ga", 0.1667, 0.1667, 0.1642], ["Ga", 0.3333, 0.5, 0.1642], ["Ga", 0.5, 0.8333, 0.1642], ["Ga", 0.5, 0.3333, 0.1642], ["Ga", 0.6667, 0.6667, 0.1642], ["Ga", 0.8333, 1.0, 0.1642], ["Ga", 0.6667, 0.1667, 0.1642], ["Ga", 0.8333, 0.5, 0.1642], ["Ga", 0.0, 0.8333, 0.1642], ["Ga", 1.0, 0.3333, 0.1642], ["N", 0.0, 0.5, 0.1777], ["N", 0.1667, 0.8333, 0.1777], ["N", 0.0, 0.0, 0.1777], ["N", 0.1667, 0.3333, 0.1777], ["N", 0.3333, 0.6667, 0.1777], ["N", 0.3333, 0.1667, 0.1777], ["N", 0.5, 0.5, 0.1777], ["N", 0.6667, 0.8333, 0.1777], ["N", 0.5, 0.0, 0.1777], ["N", 0.6667, 0.3333, 0.1777], ["N", 0.8333, 0.6667, 0.1777], ["N", 0.8333, 0.1667, 0.1777], ["Ga", 0.0, 0.5, 0.2189], ["Ga", 0.1667, 0.8333, 0.2189], ["Ga", 0.0, 0.0, 0.2189], ["Ga", 0.1667, 0.3333, 0.2189], ["Ga", 0.3333, 0.6667, 0.2189], ["Ga", 0.3333, 0.1667, 0.2189], ["Ga", 0.5, 0.5, 0.2189], ["Ga", 0.6667, 0.8333, 0.2189], ["Ga", 0.5, 0.0, 0.2189], ["Ga", 0.6667, 0.3333, 0.2189], ["Ga", 0.8333, 0.6667, 0.2189], ["Ga", 0.8333, 0.1667, 0.2189], ["N", 0.1667, 0.6667, 0.2324], ["N", 0.3333, 1.0, 0.2324], ["N", 0.1667, 0.1667, 0.2324], ["N", 0.3333, 0.5, 0.2324], ["N", 0.5, 0.8333, 0.2324], ["N", 0.5, 0.3333, 0.2324], ["N", 0.6667, 0.6667, 0.2324], ["N", 0.8333, 1.0, 0.2324], ["N", 0.6667, 0.1667, 0.2324], ["N", 0.8333, 0.5, 0.2324], ["N", 0.0, 0.8333, 0.2324], ["N", 1.0, 0.3333, 0.2324], ["H", 0.3333, 1.0, 0.2539], ["H", 0.1667, 0.1667, 0.2539], ["H", 0.3333, 0.5, 0.2539], ["H", 0.5, 0.8333, 0.2539], ["H", 0.6667, 0.6667, 0.2539], ["H", 0.6667, 0.1667, 0.2539], ["H", 0.8333, 0.5, 0.2539], ["H", 0.0, 0.8333, 0.2539], ["H", 1.0, 0.3333, 0.2539], ["Sc", 0.4915, 0.6767, 0.6532], ["Tm", 0.1588, 0.5073, 0.7081], ["Tm", 0.2638, 0.5279, 0.8223], ["O", 0.0974, 0.8846, 0.8011], ["Sc", 0.871, 0.6954, 0.8747], ["O", 0.3387, 0.6642, 0.7333], ["Tm", 0.8552, 0.9437, 0.7222], ["Tm", 0.9726, 0.2237, 0.8249], ["Sc", 0.9562, 0.6316, 0.7053], ["Tm", 0.7375, 0.4853, 0.7551], ["O", 0.9841, 0.0252, 0.9588], ["O", 0.8953, 0.6983, 0.74], ["O", 0.0123, 0.0, 0.6325], ["O", 0.9036, 0.1505, 0.7417], ["O", 0.4656, 0.5953, 0.8022], ["N", 0.597, 0.385, 0.7957], ["Tm", 0.183, 0.6907, 0.6461], ["O", 0.8941, 0.5445, 0.7907], ["O", 0.9838, 0.8136, 0.684], ["O", 0.5052, 0.9927, 0.9622], ["O", 0.628, 0.2958, 0.9195], ["O", 0.6608, 0.829, 0.6299], ["O", 0.6678, 0.3326, 0.6308], ["N", 0.7919, 0.4582, 0.858], ["Tm", 0.7422, 0.0393, 0.7748], ["O", 0.4995, 0.8222, 0.6811], ["Tm", 0.4057, 0.7883, 0.7729], ["O", 0.1603, 0.3054, 0.6291], ["Tm", 0.2706, 0.3094, 0.8764], ["O", 0.351, 0.0336, 0.6894], ["O", 0.3255, 0.6615, 0.9579], ["O", 0.8067, 0.6562, 0.6289], ["O", 0.3827, 0.4772, 0.9154], ["Tm", 0.5123, 0.1582, 0.6571], ["Tm", 0.1558, 0.9823, 0.6666], ["O", 0.09, 0.1361, 0.8507], ["Sc", 0.4938, 0.8285, 0.9389], ["O", 0.9411, 0.8882, 0.8954], ["Tm", 0.6728, 0.9979, 0.6577], ["N", 0.3599, 0.2093, 0.9611], ["Tm", 0.4366, 0.0861, 0.9306], ["Sc", 0.9494, 0.0716, 0.8843], ["N", 0.9803, 0.4817, 0.734], ["Sc", 0.864, 0.3628, 0.6535], ["N", 0.005, 0.5184, 0.6306], ["N", 0.8049, 0.0549, 0.9162], ["O", 0.9955, 0.3324, 0.6821], ["Sc", 0.0018, 0.1714, 0.6591], ["O", 0.1454, 0.3322, 0.9621], ["O", 0.0117, 0.4474, 0.8282], ["Sc", 0.5354, 0.6065, 0.889], ["Sc", 0.6166, 0.3895, 0.8802], ["Sc", 0.9816, 0.9439, 0.8233], ["N", 0.6938, 0.577, 0.905], ["Tm", 0.1866, 0.7876, 0.9066], ["O", 0.1714, 0.6959, 0.6916], ["Tm", 0.3187, 0.3629, 0.6591], ["O", 0.6724, 0.1656, 0.6795], ["O", 0.5125, 0.0103, 0.6294], ["N", 0.597, 0.7972, 0.9031], ["N", 0.1717, 0.3546, 0.7894], ["N", 0.2136, 0.6629, 0.7976], ["Sc", 0.0698, 0.1601, 0.7653], ["O", 0.478, 0.321, 0.6748], ["Tm", 0.8121, 0.2795, 0.7153], ["Tm", 0.8355, 0.8258, 0.6554], ["O", 0.8298, 0.2559, 0.7948], ["Tm", 0.2046, 0.485, 0.9306], ["O", 0.3591, 0.218, 0.9048], ["Tm", 0.8228, 0.4466, 0.9382], ["O", 0.0734, 0.7064, 0.8664], ["O", 0.3288, 0.1978, 0.7597], ["N", 0.4176, 0.9103, 0.9058], ["Tm", 0.0547, 0.69, 0.8196], ["O", 0.096, 0.2238, 0.911], ["N", 0.8688, 0.3183, 0.9682], ["O", 0.1908, 0.454, 0.8679], ["O", 0.3213, 0.9119, 0.7503], ["O", 0.2014, 0.9462, 0.9331], ["N", 0.682, 0.4943, 0.9709], ["Tm", 0.0995, 0.8603, 0.7572], ["Tm", 0.4879, 0.1455, 0.7759], ["Tm", 0.032, 0.4566, 0.7773], ["N", 0.833, 0.7487, 0.8373], ["Tm", 0.4023, 0.4024, 0.7767], ["O", 0.1734, 0.1753, 0.6791], ["Tm", 0.5037, 0.3974, 0.9369], ["O", 0.1927, 0.8759, 0.6305], ["N", 0.0426, 0.5497, 0.9184], ["Tm", 0.4391, 0.2495, 0.7186], ["Tm", 0.6719, 0.5003, 0.6587], ["O", 0.4907, 0.5035, 0.6309], ["N", 0.9275, 0.0489, 0.7961], ["O", 0.6439, 0.8059, 0.9626], ["O", 0.0569, 0.0059, 0.7407], ["Sc", 0.185, 0.1167, 0.9359], ["Tm", 0.5264, 0.6644, 0.7179], ["O", 0.3432, 0.6683, 0.6277], ["Tm", 0.3711, 0.8633, 0.709], ["N", 0.8094, 0.4611, 0.686], ["Sc", 0.9433, 0.1839, 0.9437], ["O", 0.8221, 0.1047, 0.8576], ["Tm", 0.0026, 0.483, 0.8726], ["N", 0.6176, 0.2539, 0.7398], ["N", 0.8463, 0.0022, 0.6795], ["O", 0.3448, 0.5306, 0.6836], ["N", 0.4861, 0.4527, 0.8582], ["N", 0.6443, 0.8554, 0.744], ["O", 0.5187, 0.4729, 0.7376], ["Sc", 0.777, 0.3827, 0.8164], ["O", 0.8432, 0.1748, 0.6316], ["Tm", 0.7818, 0.8401, 0.9278], ["Tm", 0.6365, 0.9869, 0.8852], ["Tm", 0.6269, 0.5697, 0.8233], ["O", 0.6478, 0.668, 0.6794], ["O", 0.5399, 0.9934, 0.7907]]}, "definitions": "The barrier for holes is the channel's valence edge less the insulator's, and that for electrons is the insulator's conduction edge less the channel's. By our own rule, the glass's valence edge passes over one filled level for every 20 anions, which in oxides usually puts it 0.2 to 0.7 eV under the highest, and with nitrogen can put it further. Its conduction edge passes over up to as many empty levels that are spread over fewer than ten atoms.", "run_times": ["r²SCAN and HSE06 on the channel's crystal in our DFT code (4 atoms): 11 s on 16 vCPUs (Intel Xeon).", "melt, quench and vibrations of the glass with PET-MAD, 6 runs (106 atoms): 670 to 1,798 s each on 4 vCPUs (AMD EPYC, Intel Xeon).", "r²SCAN relaxation of the glass in our DFT code, 6 runs (106 atoms): 240 to 639 s each on 16 vCPUs (Intel Xeon).", "levels of the glass in our DFT code, once with HSE06 and twice with dielectric-dependent PBE0, 6 runs (106 atoms): 385 to 1,136 s each on 16 vCPUs (Intel Xeon).", "melt and quench of the insulator on the channel with PET-MAD, 10 runs (284 atoms): 977 to 1,979 s each on 16 vCPUs (AMD EPYC, Intel Xeon).", "r²SCAN relaxation of the stack in our DFT code, 10 runs (374 atoms): 636 to 2,312 s each on 16 vCPUs (Intel Xeon)."]}